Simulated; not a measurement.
{"material": "amorphous SiO₂/largely crystalline HfO₂ with an oxide layer of 50% Sm and 50% Te", "family": "dipole layers between amorphous silica and largely crystalline hafnia", "design": {"dopant": "Sm", "codopant": "Te", "share": 50}, "added_cations_1e14_per_cm2": {"Sm": 3.63, "Te": 3.63}, "method": "Learned potentials made this structure. NEP89 quenched the two films, and PET-MAD relaxed them, and then, with every mass set to 25 u, melted the middle of the stack at 5000 K, held it at 3200 K for 4.5 ps, cooled it to 1400 K in 9 ps and then to 100 K, and relaxed it. r²SCAN in our DFT code at 500 eV (PAW, Γ point, dipole correction) then relaxed it for up to 12 steps, towards 0.12 eV/Å. Atoms tagged 0 stayed where the potentials put them, and those tagged 2 moved as one body. The undoped stacks' and crystalline oxides' values were calculated beforehand in our DFT code, with the same PAW files. A threshold shift is the vacuum step of a blank, which is the same stack with a layer of HfO₂, less this stack's. The learned potential is poor for open 4f shells, so it melted Y in place of Sm, and only the DFT relaxation tells the two apart. There Sm is trivalent, with its 4f electrons held in the core, so their levels are left out of the gap.", "check_against_measurements": "This method missed its check: for six elements, differences between mean shifts were 0.32 V off, where 0.25 was allowed and predicting no change gives 0.44. That supports a large change's direction, and not its size. The other quantities are unchecked. No measured shift was compared for Sm. No measured shift was compared for Te.", "limits": "There is no silicon channel, gate metal or fixed charge, and the layer was put at the interface by hand. The potentials have no explicit long-range electrostatics. PET-MAD's energies favour large dipoles more than r²SCAN's do, so it probably exaggerates differences between layers. The slab's free faces can set its gap. The melt's height is fixed by an assumed volume for each oxide, which the added thickness mostly repeats.", "note": "This is one small glass. Its step scatters from glass to glass by 0.6 to 1.2 V, depending on the layer, so only the mean of many is a prediction. A state's shares are as our DFT code divides it among the atoms, and another division would give other shares.", "caution": "Some of these results are doubtful; see the notes after them.", "zero_of_the_shifts": "The blank only adds HfO₂ to HfO₂, which should shift nothing, yet its vacuum step lies 0.26 ± 0.05 V from that of the stack with no layer, for an unknown cause. So the zero of these shifts is unsure by about that much, and those from the blank were mostly more negative than the measured ones.", "threshold_shift_of_all_cells_V": {"mean": -0.492, "standard_error": 0.078, "cells": 128, "mean_from_the_stack_with_no_layer": -0.228}, "r2SCAN": {"vacuum_step_hafnia_less_silica_eV": -0.371, "slab_gap_eV": 3.549, "highest_filled_state_shares": {"O": 0.81, "Si": 0.0, "Hf": 0.03, "Te": 0.15, "Sm": 0.02}, "lowest_empty_state_shares": {"O": 0.47, "Si": 0.04, "Hf": 0.0, "Te": 0.48, "Sm": 0.0}, "threshold_shift_V": -0.176, "largest_force_left_eV_per_angstrom": 0.052, "dopants": {"Sm": {"effective_coordination_number": 5.71, "oxygen_bond_angstrom": 2.35, "share_of_its_oxygens_on_Si": 0.14, "share_of_its_oxygens_on_Hf": 0.82}, "Te": {"effective_coordination_number": 2.95, "oxygen_bond_angstrom": 1.897, "share_of_its_oxygens_on_Si": 0.33, "share_of_its_oxygens_on_Hf": 0.42}}, "Si_O_Si_bridges": 44, "oxygens_on_one_Si": 8, "O_O_bonds": 0}, "structure_from_the_learned_potentials": {"cell_angstrom": [10.5, 10.5, 30.0], "elements": "O O Si Si O O O O O Si O O O Si Si Si O O Si O Si O O Si O Si O Si O O O O O O O Si Si O Si O Si Si Si O O O Si Si O Si O O O O Si O O Si O O O O O O Si O O O O O Si O Hf O O O O Hf Hf Hf O O O O O Hf O Hf O Hf O O O O Hf Hf O O Hf O O O Hf Hf Hf O O O O Hf O O Hf O O Hf Hf O O O O O O O O Hf O Hf O O O O Hf O O O Hf Hf O Hf O O Hf O O O Te O O Sm Te O O O O Sm O O Sm Te O Sm Te O O O", "tags": "0101110001010011111010110011101101100000001000010100000110111011010100112212122211112121211122221212111212221122211211221221111211121221222112121111111111111111111111", "positions_angstrom": [[4.548, 9.423, 6.397], [9.819, 3.47, 9.486], [1.286, 8.733, 9.006], [0.625, 2.573, 9.85], [9.707, 7.255, 15.393], [3.196, 0.713, 10.556], [8.358, 1.677, 8.568], [8.595, 7.397, 7.861], [8.01, 4.345, 7.673], [4.118, 6.436, 10.362], [7.079, 8.586, 5.908], [0.569, 1.458, 11.004], [4.397, 6.359, 8.784], [4.321, 5.8, 7.288], [5.326, 8.151, 12.434], [1.765, 0.885, 14.37], [4.419, 9.294, 13.185], [8.82, 7.16, 12.446], [9.288, 5.691, 11.715], [0.946, 1.65, 8.55], [9.373, 7.31, 9.275], [2.76, 8.645, 8.319], [5.85, 1.164, 9.769], [4.594, 4.093, 11.981], [8.089, 6.135, 5.682], [7.242, 4.876, 6.328], [5.758, 7.084, 13.532], [4.296, 1.698, 9.892], [3.844, 7.435, 17.535], [6.336, 0.711, 5.426], [4.498, 7.826, 11.068], [2.55, 6.13, 10.661], [6.229, 2.314, 7.465], [7.593, 4.846, 14.733], [3.037, 4.386, 12.493], [0.662, 1.818, 6.939], [0.393, 9.435, 6.332], [3.767, 2.085, 8.399], [6.037, 2.273, 5.867], [2.039, 2.406, 6.363], [8.977, 3.139, 8.137], [6.831, 1.205, 8.466], [1.751, 0.344, 11.232], [0.237, 0.528, 6.033], [6.647, 10.227, 7.845], [4.456, 2.57, 5.726], [3.451, 2.866, 6.982], [8.354, 8.611, 11.729], [1.895, 8.942, 5.89], [1.862, 4.872, 11.418], [9.952, 2.892, 6.854], [6.951, 3.549, 5.356], [3.434, 4.455, 7.264], [9.718, 8.455, 5.738], [8.378, 7.651, 6.274], [4.47, 2.874, 10.957], [1.712, 3.676, 10.323], [3.227, 8.516, 6.745], [8.87, 8.569, 10.204], [0.372, 5.303, 11.984], [1.812, 0.328, 12.838], [3.613, 6.975, 6.417], [5.766, 3.769, 13.068], [5.073, 5.351, 11.095], [6.135, 9.835, 6.347], [9.003, 5.986, 10.143], [0.512, 7.299, 9.183], [8.298, 4.528, 12.249], [0.296, 9.447, 7.945], [5.799, 5.492, 6.722], [7.384, 3.888, 13.476], [1.341, 9.465, 10.457], [1.498, 0.134, 23.114], [5.333, 8.888, 22.635], [8.922, 8.694, 17.807], [0.13, 0.138, 24.587], [9.286, 7.088, 20.098], [9.335, 1.883, 24.215], [1.498, 7.134, 23.113], [9.335, 8.882, 24.217], [3.829, 5.168, 15.667], [6.737, 8.782, 11.833], [2.645, 3.161, 17.246], [8.831, 9.977, 12.517], [5.378, 7.137, 24.593], [7.783, 7.209, 18.622], [8.19, 0.133, 24.643], [5.292, 5.347, 20.497], [2.61, 1.884, 22.831], [10.482, 5.363, 20.491], [6.536, 5.489, 18.796], [7.067, 1.746, 18.928], [0.131, 7.137, 24.588], [8.19, 3.634, 24.642], [4.082, 8.882, 24.218], [6.747, 7.134, 23.119], [1.187, 8.826, 18.965], [0.083, 5.39, 22.63], [2.374, 0.209, 19.196], [7.858, 1.884, 22.831], [3.705, 9.296, 19.567], [9.091, 10.345, 20.278], [5.022, 5.884, 17.2], [1.498, 3.634, 23.114], [5.347, 8.739, 20.523], [8.189, 7.133, 24.644], [5.378, 0.136, 24.592], [7.859, 5.385, 22.83], [9.814, 3.336, 16.885], [8.091, 10.454, 18.593], [7.861, 8.883, 22.831], [5.379, 3.636, 24.594], [4.082, 5.383, 24.22], [1.45, 5.332, 19.148], [1.231, 3.647, 21.022], [4.083, 1.883, 24.22], [0.698, 1.929, 16.801], [6.582, 7.09, 20.952], [0.084, 8.888, 22.631], [5.332, 5.389, 22.636], [1.238, 7.168, 21.006], [0.13, 3.635, 24.586], [2.938, 3.635, 24.642], [9.027, 5.779, 17.613], [1.189, 2.078, 18.936], [5.542, 2.009, 20.454], [6.152, 0.136, 21.01], [6.747, 0.133, 23.12], [1.911, 0.183, 17.302], [6.598, 3.666, 20.997], [6.654, 8.908, 18.959], [2.938, 0.134, 24.642], [2.606, 7.152, 19.05], [0.083, 1.889, 22.629], [2.611, 8.884, 22.827], [3.825, 1.64, 19.406], [9.334, 5.384, 24.216], [6.746, 3.634, 23.119], [5.332, 1.889, 22.636], [2.645, 3.583, 19.399], [4.057, 7.017, 20.535], [2.937, 7.134, 24.641], [10.456, 8.774, 20.529], [2.61, 5.384, 22.829], [6.646, 7.02, 16.736], [1.206, 0.097, 20.936], [3.844, 9.152, 15.079], [1.719, 2.427, 14.897], [7.21, 10.101, 14.798], [10.16, 1.947, 20.468], [7.264, 0.524, 13.232], [5.548, 3.717, 16.973], [3.931, 5.18, 18.808], [0.464, 0.356, 15.197], [2.143, 8.497, 15.013], [0.384, 9.117, 16.658], [4.106, 3.667, 20.786], [9.625, 0.747, 17.625], [7.542, 7.017, 14.799], [3.982, 3.296, 15.875], [3.311, 0.482, 14.913], [7.961, 3.698, 18.0], [10.496, 5.793, 16.359], [9.262, 3.905, 19.851], [7.893, 2.32, 13.765], [1.116, 7.014, 17.243]]}, "structure_after_r2SCAN": {"cell_angstrom": [10.5, 10.5, 30.0], "elements": "O O Si Si O O O O O Si O O O Si Si Si O O Si O Si O O Si O Si O Si O O O O O O O Si Si O Si O Si Si Si O O O Si Si O Si O O O O Si O O Si O O O O O O Si O O O O O Si O Hf O O O O Hf Hf Hf O O O O O Hf O Hf O Hf O O O O Hf Hf O O Hf O O O Hf Hf Hf O O O O Hf O O Hf O O Hf Hf O O O O O O O O Hf O Hf O O O O Hf O O O Hf Hf O Hf O O Hf O O O Te O O Sm Te O O O O Sm O O Sm Te O Sm Te O O O", "tags": "0101110001010011111010110011101101100000001000010100000110111011010100112212122211112121211122221212111212221122211211221221111211121221222112121111111111111111111111", "positions_angstrom": [[4.548, 9.423, 6.397], [9.832, 3.461, 9.482], [1.286, 8.733, 9.006], [0.679, 2.62, 9.837], [10.086, 6.796, 15.081], [3.242, 0.581, 10.444], [8.358, 1.677, 8.568], [8.595, 7.397, 7.861], [8.01, 4.345, 7.673], [4.202, 6.397, 10.369], [7.079, 8.586, 5.908], [0.718, 1.529, 11.019], [4.397, 6.359, 8.784], [4.321, 5.8, 7.288], [5.566, 7.971, 12.451], [1.904, 0.635, 14.276], [4.642, 9.009, 13.305], [9.035, 7.262, 12.414], [9.365, 5.759, 11.722], [0.946, 1.65, 8.55], [9.377, 7.323, 9.274], [2.76, 8.645, 8.319], [5.871, 1.177, 9.768], [4.618, 4.024, 11.968], [8.089, 6.135, 5.682], [7.242, 4.876, 6.328], [6.096, 6.822, 13.398], [4.304, 1.654, 9.88], [3.971, 6.946, 17.398], [6.336, 0.711, 5.426], [4.738, 7.73, 11.068], [2.626, 6.202, 10.706], [6.229, 2.314, 7.465], [7.629, 4.617, 14.829], [3.073, 4.385, 12.467], [0.662, 1.818, 6.939], [0.393, 9.435, 6.332], [3.767, 2.085, 8.399], [6.037, 2.273, 5.867], [2.039, 2.406, 6.363], [8.977, 3.139, 8.137], [6.831, 1.205, 8.466], [1.806, 0.316, 11.164], [0.237, 0.528, 6.033], [6.647, 10.227, 7.845], [4.456, 2.57, 5.726], [3.451, 2.866, 6.982], [8.499, 8.672, 11.715], [1.895, 8.942, 5.89], [1.922, 4.913, 11.394], [9.952, 2.892, 6.854], [6.951, 3.549, 5.356], [3.434, 4.455, 7.264], [9.718, 8.455, 5.738], [8.378, 7.651, 6.274], [4.398, 2.741, 11.039], [1.752, 3.767, 10.237], [3.227, 8.516, 6.745], [8.909, 8.62, 10.157], [0.431, 5.316, 11.947], [1.922, 0.147, 12.741], [3.613, 6.975, 6.417], [5.836, 3.707, 13.005], [5.101, 5.203, 10.986], [6.135, 9.835, 6.347], [9.001, 6.012, 10.153], [0.512, 7.299, 9.183], [8.354, 4.652, 12.32], [0.296, 9.447, 7.945], [5.799, 5.492, 6.722], [7.44, 3.852, 13.448], [1.29, 9.464, 10.436], [1.67, -0.378, 22.986], [5.505, 8.376, 22.507], [8.909, 8.271, 17.347], [0.301, -0.374, 24.459], [9.52, 6.629, 19.829], [9.507, 1.372, 24.087], [1.669, 6.622, 22.985], [9.507, 8.37, 24.089], [3.962, 4.713, 15.529], [6.887, 8.79, 11.889], [2.85, 2.692, 17.143], [8.934, 10.081, 12.442], [5.55, 6.625, 24.465], [7.966, 6.743, 18.428], [8.362, -0.378, 24.515], [5.508, 4.849, 20.364], [2.782, 1.372, 22.703], [10.689, 4.882, 20.358], [6.744, 5.035, 18.632], [7.221, 1.233, 18.782], [0.302, 6.625, 24.46], [8.361, 3.122, 24.514], [4.254, 8.371, 24.09], [6.918, 6.622, 22.991], [1.359, 8.337, 18.8], [0.254, 4.878, 22.502], [2.578, -0.296, 19.071], [8.03, 1.372, 22.703], [3.886, 8.78, 19.466], [9.25, 9.74, 20.04], [5.162, 5.412, 17.062], [1.669, 3.122, 22.986], [5.54, 8.234, 20.412], [8.361, 6.621, 24.516], [5.55, -0.376, 24.464], [8.03, 4.873, 22.702], [10.121, 2.988, 16.751], [8.232, 9.965, 18.379], [8.032, 8.371, 22.703], [5.55, 3.124, 24.465], [4.254, 4.872, 24.091], [1.663, 4.832, 19.034], [1.398, 3.155, 20.887], [4.254, 1.371, 24.092], [0.91, 1.518, 16.742], [6.763, 6.577, 20.838], [0.255, 8.376, 22.503], [5.504, 4.877, 22.508], [1.425, 6.669, 20.871], [0.301, 3.123, 24.458], [3.109, 3.123, 24.514], [9.135, 5.411, 17.226], [1.409, 1.573, 18.825], [5.73, 1.497, 20.332], [6.341, -0.368, 20.891], [6.919, -0.379, 22.992], [2.197, -0.288, 17.156], [6.795, 3.156, 20.853], [6.863, 8.419, 18.87], [3.11, -0.378, 24.514], [2.793, 6.653, 18.943], [0.254, 1.377, 22.501], [2.783, 8.372, 22.699], [4.021, 1.131, 19.293], [9.506, 4.872, 24.088], [6.918, 3.122, 22.991], [5.503, 1.377, 22.507], [2.848, 3.093, 19.297], [4.254, 6.509, 20.41], [3.108, 6.622, 24.513], [10.671, 8.29, 20.409], [2.782, 4.872, 22.701], [6.666, 6.687, 16.691], [1.379, -0.426, 20.8], [3.992, 8.932, 15.139], [1.872, 2.166, 14.808], [7.383, 10.171, 14.779], [10.234, 1.446, 20.296], [7.33, 0.518, 13.181], [5.682, 3.235, 16.829], [4.142, 4.69, 18.69], [0.645, 0.05, 15.112], [2.384, 8.143, 14.89], [0.598, 8.624, 16.476], [4.302, 3.169, 20.668], [9.809, 0.388, 17.579], [7.818, 6.878, 14.882], [4.128, 2.853, 15.731], [3.438, 0.212, 14.796], [8.1, 3.235, 17.741], [10.717, 5.301, 16.104], [9.442, 3.509, 19.636], [8.031, 2.298, 13.564], [1.272, 6.452, 17.117]]}, "notes_on_the_results": {"known_limit": "Where our DFT code holds a lanthanide's 4f shell in the core, it uses pslibrary's PAW files with an added f projector. That projector was set by agreement with VASP, so a repeat in VASP isn't wholly independent. "}, "run_times": ["melt and quench of 2 cells with the learned potential PET-MAD, 64 runs (166 atoms): 2,149 to 7,914 s each on 4 vCPUs (AMD EPYC, Intel Xeon).", "r²SCAN relaxation in our DFT code, 128 runs (166 atoms): 129 to 959 s each on 16 vCPUs (AMD EPYC, Intel Xeon).", "HSE06 single point in our DFT code, 4 runs (166 atoms): 522 to 1,186 s each on 16 vCPUs (AMD EPYC, Intel Xeon)."]}